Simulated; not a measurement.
{"formula": "TbRhSn", "space_group": "P-62m", "property": "vacancy", "of": {"defect": "Tb vacancy", "charge": 0}, "method": {"name": "r²SCAN supercell, relaxed in a fixed cell", "program": "our DFT code", "known_error": "In 25 pure metals the vacancy's energy was 0.3 eV from the measured one on average and up to 1.1 eV off; no alloy or metallic compound was checked, and of magnetic compounds only two oxides, whose O vacancies were 0.3 and 0.9 eV too high."}, "notes": ["It is in a supercell of 54 atoms that repeats every 10.8 Å.", "The 4f electrons of Tb are held in the core, so their moments are left out, and their number can't change beside a vacancy.", "In the compound the chemical potential of Tb is at most its element's, and wherever it is lower, the vacancy costs less by as much.", "The values leave out spin–orbit coupling.", "The remaining notes are on the crystal's structure and ground state.", "Tb is calculated as trivalent, with its 4f electrons held in the core, so their moment and levels are left out. Its PAW file is pslibrary's, regenerated with an added f projector that was set by agreement with VASP.", "The ground state's values with spin–orbit coupling are our DFT code's without it, plus the changes that VASP finds in r²SCAN, since our DFT code can't add it with our PAW files that hold 4f electrons in the core."], "caution": "The crystal's structure or ground state is in some doubt; see the notes after the results.", "structure": {"cell": {"a": 7.524, "c": 3.852}, "sites": [["Tb", "3f", 0.4072, 0, 0], ["Rh", "1a", 0, 0, 0], ["Rh", "2d", "1/3", "2/3", 0.5], ["Sn", "3g", 0.7399, 0, 0.5]], "relaxed_in": "r²SCAN", "starting_structure": "a calculated one from the Materials Project"}, "values": {"formation_energy_with_its_atom_put_in_its_element_eV": 3.89, "the_same_with_no_atom_moved_eV": 4.24, "element_as": "hcp Tb (space group P6_3/mmc; taken without spin, though weak 5d moments would lower that metal by about 20 meV per atom in r²SCAN with 4f frozen)", "change_of_net_moment_without_4f_moments_muB": 0.0}, "ground_state": {"method": "r²SCAN", "program": "our DFT code", "energy_above_hull_meV_per_atom": 0, "magnetic_order_without_4f_moments": "none"}, "notes_on_the_results": {"notes": ["Relaxing moves the nearest atoms: 5 Rh by 0.03 to 0.14 Å outwards; 6 Sn by 0.10 to 0.41 Å inwards. The distances that shorten by 0.4 Å or more, to under 3.6 Å, are 2 Rh–Rh from 3.85 to 3.33 Å and 1 Sn–Sn from 3.85 to 3.45 Å.", "The vacancy is set against the supercell relaxed without it, which lies 0.08 eV under the undistorted crystal. A learned potential (PET-OMat) gave DFT its first guess, and found no other low minimum by pushing the atoms around this vacancy. From the undistorted crystal, DFT reached the same energy.", "The remaining notes are on the crystal's structure and ground state.", "Learned potentials relaxed some other structures of this formula and put them higher, and DFT didn't calculate them, so one may still be lower."]}, "run_times": {"this_property": ["The learned potential PET-OMat, relaxations of a supercell with a vacancy (53 atoms, 1 defect position): 25 s on 16 vCPUs (Intel Xeon).", "Our DFT code, r²SCAN relaxation in a fixed cell, 3 runs (3×3×3 k-mesh): from 2.0 min (53 atoms, 7 steps) to 3.0 min (53 atoms, 5 steps) on 16 vCPUs (Intel Xeon), summing to 7.0 min.", "Our DFT code, r²SCAN single point, 7 runs: from 66 s (53 atoms, 3×3×3 k-mesh) to 8.2 min (53 atoms, 175 k-points) on 16 vCPUs (Intel Xeon), summing to 31 min.", "Our DFT code, r²SCAN single point, 2 runs (9 atoms): 22 s (162 k-points) and 2.5 min (1,050 k-points) on 4 vCPUs.", "Together these used 10 vCPU-hours.", "Its runs, timed or not, include those on the perfect crystal, but not any shared ones behind its element's energy."]}}